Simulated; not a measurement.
{"formula": "LiLa2TaO6", "space_group": "P2_1/c", "property": "orbital make-up of the electronic states", "method": {"name": "r²SCAN, with Löwdin's projections of the states", "program": "our DFT code", "known_error": "In our tests on 61 crystals, our DFT code and VASP agreed within 0.05 eV on a centre and 1 point on a share nine times in ten, but another choice of orbitals often changes a share by 10 to 60% of itself, and typically moves a centre by 0.1 eV, or by 0.3 for an early metal's d and 0.7 for a metal's p."}, "notes": ["Our DFT code projects the states on free atoms' orbitals, made orthogonal by Löwdin's method, and our own script averages over energy, so counts and shares are approximate.", "A shell's centre is the mean energy of the middle 80% of its filled states, over all its element's atoms, and its marks are the means around their 10% and 90% points. Its count includes its share of the bonds, so a formally empty shell has one too.", "What a shell has below the lowest energy that is counted, as in the 2s bands of N, O and F, is left out, so its count can be short.", "Energies are from the valence-band top, and states are counted down to −12 eV. A shell may have gaps between its marks, so its centre is a mean and needn't be a level. Weight in a distant band can pull a mark far out, and the centre too.", "The shares of the highest filled and the lowest empty state are means over any states that are degenerate with them. Those within 0.3 eV can differ, since a flatter band nearby can outweigh that state.", "The rest of the states lies in shells that aren't named, such as most elements' outer s, or in no orbital, as between the atoms. Most metals' empty p shells aren't projected on, so their neighbours' counts and shares take in part of that weight.", "The d shell of La is wide enough to take in part of the neighbours' states, so its weight in the filled states can be too high.", "The f shell of La is empty in the free atom, so its count is mixed in from other states, and its weight in the filled states depends much on the projection.", "r²SCAN puts the empty f levels of La too low, so their share of the lowest empty states can be too high.", "These states are calculated without spin–orbit coupling, which would split Ta 5d.", "The remaining notes are on the crystal's structure and ground state.", "In a wide-gap oxide of Ti, V, Nb, Ta, Mo or W, the gap in r²SCAN is typically 0 to 15% below the measured edge of absorption, by our tests."], "structure": {"cell": {"a": 5.625, "b": 5.774, "c": 9.723, "beta": 125.03}, "sites": [["Li", "2a", 0, 0, 0], ["La", "4e", 0.2378, 0.0498, 0.7481], ["Ta", "2d", 0.5, 0, 0.5], ["O", "4e", 0.1684, 0.1905, 0.454], ["O", "4e", 0.26, 0.7163, 0.4478], ["O", "4e", 0.354, 0.0313, 0.2602]], "relaxed_in": "r²SCAN", "starting_structure": "a calculated one from the Open Quantum Materials Database"}, "values": {"filled_shells": {"La 5d": {"electrons_per_atom": 1.1, "centre_eV": -2.26, "lower_mark_eV": -3.6, "upper_mark_eV": -0.7}, "La 4f": {"electrons_per_atom": 0.2, "centre_eV": -1.28, "lower_mark_eV": -3.0, "upper_mark_eV": -0.3}, "Ta 5d": {"electrons_per_atom": 2.3, "centre_eV": -3.14, "lower_mark_eV": -3.7, "upper_mark_eV": -2.2}, "O 2p": {"electrons_per_atom": 4.9, "centre_eV": -1.63, "lower_mark_eV": -3.4, "upper_mark_eV": -0.3}}, "shares_within_0.3_eV_of_the_valence_band_top_percent": {"O 2p": 93, "La 5d": 2, "La 4f": 1, "the rest": 3}, "shares_within_0.3_eV_of_the_conduction_band_bottom_percent": {"Ta 5d": 43, "La 4f": 26, "O 2p": 14, "La 5d": 14, "the rest": 4}, "shares_of_the_highest_filled_state_percent": {"O 2p": 94, "La 5d": 2, "La 4f": 1, "the rest": 3}, "shares_of_the_lowest_empty_state_percent": {"Ta 5d": 44, "La 4f": 30, "O 2p": 12, "La 5d": 9, "the rest": 4}}, "ground_state": {"method": "r²SCAN", "program": "our DFT code", "energy_above_hull_meV_per_atom": 3, "magnetic_order": "none"}, "run_times": {"this_property": ["Our DFT code, r²SCAN single point with density of states (20 atoms, 100 k-points, 700-point k-mesh for the density of states): 30 s on 16 vCPUs (AMD EPYC)."]}}